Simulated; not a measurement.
{"step": "Al(CH2CHCH2)I2* → AlI2* + CH2CHCH2*", "face": "RhAl(110)", "about": "Part of a network of reactions for the thermal atomic layer deposition of RhAl on itself. The slab was cut from the crystal at rev-vdW-DF2's lattice (a = 2.990 Å), and is 6.4 Å thick, with its lowest 50% of atoms held and Al and Rh outermost. In rev-vdW-DF2 it had the lowest surface energy of 8 endings of 5 low-index faces that aren't polar, each in its smallest cell, at chemical potentials midway between those of the film's equilibria with its two neighbouring solids. In rev-vdW-DF2's tests of this slab with Cl, CO and an adatom, a finer k-mesh than the energies' moved an energy of adsorption by up to 0.04 eV (2.3%), a wider cell (where the site was the same) by 0.009 eV (0.5%), and more held layers by 0.06 eV (3.7%), where the percentages are of those energies' mean size.", "method": "Plane-wave PAW DFT in our DFT code. rev-vdW-DF2 made the structures and vibrations, from starts that learned potentials proposed, and r²SCAN+rVV10, optB88-vdW and RPBE are single points on those structures. optB88-vdW is close kin to rev-vdW-DF2, so their agreement shows little, and RPBE has no dispersion, so it binds large fragments too weakly. A star marks what is adsorbed. Each fragment is alone in its cell on a clean face, where a film that grows is crowded and rough. Energies are electronic, with no zero-point energy unless they say so. The slab is Al32Rh32, with its lowest 32 atoms held, in a cell of 1.01 nm² by 25 Å, with a dipole correction. Its k-mesh is 2×2 shifted for structures and 3×3 for energies, which are extrapolated from a Gaussian smearing of 0.2 eV. Each energy had a search for lower electronic states. rev-vdW-DF2's also tested for a magnet, and the other methods have spin only where it found one. Wavenumbers are with the slab held still, so by the reduced mass the stretch of a bond to one of its atoms is too low, by up to about half where that atom is much the lighter. Reactants and products are each at their lowest found, and apart, from runs that aren't among those timed here. Free molecules and solids were relaxed in rev-vdW-DF2 too, in cells and meshes of their own, and each method has one cutoff for them and the slab. Atoms count as bonded within 1.22 times the sum of their covalent radii plus 0.1 Å, and hollows of different stacking aren't told apart.", "search": "The learned potential PET-MAD began 64 scans, and refined the lowest, which it also tried at 24 other places. Another learned potential climbed from 32 copies of the lowest tops. DFT tried 4 of the lowest paths, and a lower one may exist. Moves between sites and conformers are taken to be faster than the step. One calculator jumped between all these structures, which is the likely cause of any warning on its trajectory's energy.", "known_errors": ["Against 15 barriers of small molecules on Ru, Rh, Ir and NiAl, derived from measurements (three are those of functionals that match molecular beams, one of them RPBE), the mean absolute error was 0.41 eV (46% of the mean size) in rev-vdW-DF2, 0.50 (55%) in r²SCAN+rVV10, 0.35 (39%) in optB88-vdW and 0.16 (18%) in RPBE. On average rev-vdW-DF2 put the 7 from the gas 0.56 eV (77%) too low, the 5 splittings on the surface 0.29 eV (31%) too low and the 3 recombinations 0.28 eV (22%) too high. In rev-vdW-DF2, 29 differences between them of over 0.2 eV (0.87 on average) were 58% off, and 86% had the right sign. So rev-vdW-DF2 missed our pass mark (0.2 eV and 25%, with differences under 50% off and 85% right in sign). RPBE met it. Trends between faces are barely tested. No measured case had a halogen, a precursor or a large ligand, or was on Mo or a silicide.", "In all 26 whole reactions that were checked against tabulated enthalpies (of metal halides, carbonyls and RuO₄), all four methods put the way from the gaseous precursor to the film too far uphill, by a mean 1.6 to 1.9 eV a molecule (47% to 57% of the mean size). Their spread doesn't show this error, and how it's shared among the steps is unknown.", "A random 162 steps were searched again on PET-MAD alone, about three times as hard and from another seed. In rev-vdW-DF2 its top was over 0.1 eV lower (about 14% of a typical barrier) in 24, and that much higher in 11. Only 10 of the lower ones were converged saddles that lead to the products, and those were at most 0.5 eV lower.", "As a test of the program alone, VASP made r²SCAN+rVV10 single points on the same structures for 1099 steps of smaller fragments without spin. Its barriers differed from our DFT code's by a mean 0.004 eV (0.6% of their mean size), and by at most 0.03."], "outcome": "The top is a saddle that was converged on DFT's forces, with a negative curvature along its mode. DFT relaxations from its two sides gave the structures before and after it. Those could stop at 0.05 eV/Å, so either may be a shelf and no true minimum.", "top_above_the_reactants_eV": {"rev-vdW-DF2": 1.15, "r²SCAN+rVV10": 1.3, "optB88-vdW": 1.08, "RPBE": 0.87, "range": "0.43 eV, 39% of their mean size (0.22 eV without RPBE)"}, "top_above_the_free_molecule_eV": {"rev-vdW-DF2": -2.36, "r²SCAN+rVV10": -2.56, "optB88-vdW": -2.34, "RPBE": -0.92, "range": "1.64 eV, 80% of their mean size (0.22 eV without RPBE)", "signs": "agree"}, "reaction_energy_eV": {"rev-vdW-DF2": 0.17, "r²SCAN+rVV10": 0.21, "optB88-vdW": 0.24, "RPBE": -0.02, "range": "0.26 eV, 162% of their mean size (0.07 eV without RPBE)", "signs": "too near zero to tell"}, "rates": {"about": "By transition-state theory, at kT/h over the highest in free energy of the top and the two sides, with no tunnelling, diffusion or count of equivalent paths. Where two fragments meet, a constant is per site, and is to be multiplied by both coverages. The adsorbate's atoms vibrate harmonically on a rigid slab, with imaginary modes and those under 50 cm⁻¹ raised to that, which understates the entropy of what is loosely bound.", "°C": [200, 300, 400], "forward": {"rev-vdW-DF2_zero_point_change_to_the_top_eV": -0.01, "rev-vdW-DF2_prefactor_over_the_top_at_300_°C_per_s": "1.3e+13", "log10_rate_constant_per_s": {"rev-vdW-DF2": [1.0, 3.1, 4.6], "r²SCAN+rVV10": [-0.7, 1.8, 3.5], "optB88-vdW": [1.7, 3.8, 5.2], "RPBE": [3.9, 5.6, 6.7], "range": [4.6, 3.8, 3.2], "range_without_RPBE": [2.4, 2.0, 1.7]}}, "backward": {"rev-vdW-DF2_zero_point_change_to_the_top_eV": -0.02, "rev-vdW-DF2_prefactor_over_the_top_at_300_°C_per_s": "1.3e+13", "log10_rate_constant_per_s": {"rev-vdW-DF2": [2.9, 4.7, 6.0], "r²SCAN+rVV10": [1.6, 3.7, 5.1], "optB88-vdW": [4.4, 5.9, 7.0], "RPBE": [3.8, 5.4, 6.6], "range": [2.8, 2.2, 1.9], "range_without_RPBE": [2.8, 2.2, 1.9]}}, "from_the_gas": {"about": "Of an ideal gas that is trapped at every collision, and then either leaves or takes this step, on 15 sites a nm².", "collisions_per_site_and_s_at_10_Pa": [4500.0, 4100.0, 3800.0], "log10_chance_per_collision": {"rev-vdW-DF2": [0.0, 0.0, 0.0], "r²SCAN+rVV10": [0.0, 0.0, 0.0], "optB88-vdW": [0.0, 0.0, 0.0], "RPBE": [0.0, 0.0, -0.1], "range": [0.0, 0.0, 0.1], "range_without_RPBE": [0.0, 0.0, 0.0]}}}, "in_rev-vdW-DF2": {"apart": {"Al(CH2CHCH2)I2*": "Al to 1 Al and 1 Rh; C to 1 Rh; I to 1 Al and 1 Rh; I to 1 Rh", "AlI2*": "Al to 2 Al and 1 Rh; I to 1 Rh", "CH2CHCH2*": "C to 1 Rh (×3)"}, "along_the_path": {"before": {"eV_against_the_top_on_the_structures_mesh": -0.78, "parting_Al1–C7_Å": 2.02, "bonded": "Al to 1 Al and 1 Rh; C to 1 Rh (×2); I to 1 Rh"}, "top": {"eV_against_the_top_on_the_structures_mesh": 0.0, "parting_Al1–C7_Å": 3.48, "bonded": "Al to 1 Al and 1 Rh; C to 1 Rh; I to 1 Rh"}, "after": {"eV_against_the_top_on_the_structures_mesh": -0.87, "parting_Al1–C7_Å": 5.04, "bonded": "Al to 1 Rh; C to 1 Rh (×3); I to 1 Rh"}}, "at_the_top": {"bonds_to_the_slab_Å": {"Al1–Rh(s)": [2.34], "Al1–Al(s)": [3.1], "C2–Rh(s)": [2.22], "I10–Rh(s)": [2.82]}, "own_bonds_Å": {"C2–C5": 1.47, "C5–C7": 1.35, "Al1–I10": 2.7, "Al1–I11": 2.52}, "bader_charge_e": 0.32, "bader_charges_e": {"Al1": 1.76, "C2": -0.13, "C5": -0.04, "C7": -0.11, "I10": -0.51, "I11": -0.69}, "work_function_eV": {"clean": 5.05, "with_it": 5.02}, "d_band_centre_of_the_bonded_atoms_when_clean_eV": -1.61, "largest_move_of_a_slab_atom_Å": 0.13, "wavenumbers_cm-1": "58i 15 24 32 45 78 85 87 90 103 131 213 244 347 404 412 650 681 852 920 977 1005 1031 1191 1272 1378 1417 1573 2954 2985 3019 3025 3118", "structure_Å": "Al1 0.00 0.00 2.14; C2 3.66 -3.15 2.14; H3 4.64 -2.75 2.42; H4 3.62 -4.22 2.38; C5 2.58 -2.42 2.82; H6 2.76 -1.35 2.98; C7 1.43 -2.96 3.29; H8 0.71 -2.38 3.86; H9 1.21 -4.02 3.14; I10 1.83 1.89 2.74; I11 -1.54 -0.17 4.12; Al(s) -0.87 2.01 -0.06; Rh(s) 0.05 -0.45 -0.16; Rh(s) 3.49 -2.88 -0.06; Rh(s) 1.76 2.01 -0.08"}}, "notes": ["No barrier was sought between the gas and its adsorbed state."], "doubts": ["Some of these results are doubtful; see the notes after them."], "notes_on_the_results": {"doubts": ["AlI2* has a pose 0.26 eV lower in rev-vdW-DF2 that counts as broken, though its Al–I distance is only 3.53 Å, so its energy depends on where a bond is taken to end."]}, "run_times": ["a search for a fragment's poses with the learned potential PET-MAD (75 atoms): 587 s on 16 vCPUs (AMD EPYC).", "a search for a step's saddles with the learned potential PET-MAD (75 atoms): 2,310 s on 16 vCPUs (Intel Xeon).", "rev-vdW-DF2 search for a saddle and its ends in our DFT code, with the learned potential PET-MAD choosing the steps, 2 runs (75 atoms): 658 to 2,762 s each on 16 vCPUs (Intel Xeon).", "rev-vdW-DF2 relaxation of a slab in our DFT code (64 atoms): 21 s on 16 vCPUs (AMD EPYC).", "rev-vdW-DF2 single point on a slab in our DFT code, with a search for lower electronic states, 3 runs (64 to 75 atoms): 12 to 570 s each on 16 vCPUs (AMD EPYC, Intel Xeon).", "r²SCAN+rVV10 single point on a slab in our DFT code, with a search for lower electronic states, 2 runs (64 to 75 atoms): 72 to 91 s each on 16 vCPUs (AMD EPYC).", "optB88-vdW single point on a slab in our DFT code, with a search for lower electronic states, 2 runs (64 to 75 atoms): 21 to 40 s each on 16 vCPUs (AMD EPYC).", "RPBE single point on a slab in our DFT code, with a search for lower electronic states, 2 runs (64 to 75 atoms): 18 to 31 s each on 16 vCPUs (AMD EPYC).", "searches for saddles and their ends with a learned potential, and not DFT (75 atoms): 22 s on one shared H100.", "rev-vdW-DF2 force constants of an adsorbate by finite differences in our DFT code, 2 runs (75 atoms): 297 to 376 s each on 16 vCPUs (AMD EPYC)."]}